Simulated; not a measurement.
{"formula": "YNiZnSi2", "space_group": "I-4m2", "property": "orbital make-up of the electronic states", "method": {"name": "r²SCAN, with Löwdin's projections of the states", "program": "our DFT code", "known_error": "In our tests on 61 crystals, our DFT code and VASP agreed within 0.05 eV on a centre and 1 point on a share nine times in ten, but another choice of orbitals often changes a share by 10 to 60% of itself, and typically moves a centre by 0.1 eV, or by 0.3 for an early metal's d and 0.7 for a metal's p."}, "notes": ["Our DFT code projects the states on free atoms' orbitals, made orthogonal by Löwdin's method, and our own script averages over energy, so counts and shares are approximate.", "A shell's centre is the mean energy of the middle 80% of its filled states, over all its element's atoms, and its marks are the means around their 10% and 90% points. Its count includes its share of the bonds, so a formally empty shell has one too.", "In our tests against measurement (in arXiv:1505.05245 and arXiv:2007.11150), r²SCAN put the d states of Zn and Cd 1.6 to 3.2 eV too high.", "Energies are from the Fermi level, and states are counted down to −12 eV, or −17 for Y 4d, Zn 3d and Si 3p. A shell may have gaps between its marks, so its centre is a mean and needn't be a level. Weight in a distant band can pull a mark far out, and the centre too.", "Densities of states are of both spins, and are converged to about 5%, except beside narrow peaks and in dips. Those at the Fermi level are averaged over about 0.1 eV, so beside a steep edge they take in its tail.", "The rest of the states lies in shells that aren't named, such as most elements' outer s, or in no orbital, as between the atoms. Most metals' empty p shells aren't projected on, so their neighbours' counts and shares take in part of that weight.", "The d shell of Y is wide enough to take in part of the neighbours' states, so its weight in the filled states and at the Fermi level can be too high."], "values": {"filled_shells": {"Y 4d": {"electrons_per_atom": 2.4, "centre_eV": -3.01, "lower_mark_eV": -8.6, "upper_mark_eV": -0.6}, "Ni 3d": {"electrons_per_atom": 8.9, "centre_eV": -2.15, "lower_mark_eV": -3.5, "upper_mark_eV": -1.0}, "Zn 3d": {"electrons_per_atom": 9.9, "centre_eV": -8.19, "lower_mark_eV": -8.6, "upper_mark_eV": -7.6}, "Si 3p": {"electrons_per_atom": 3.3, "centre_eV": -3.85, "lower_mark_eV": -7.6, "upper_mark_eV": -1.2}}, "states_at_the_fermi_level_per_eV_per_atom": 0.22, "mean_states_per_eV_per_atom_in_ranges_from_the_fermi_level": {"−1.5 to 0 eV": 0.55, "−0.3 to 0 eV": 0.25, "0 to 0.3 eV": 0.2, "0 to 1.5 eV": 0.26}, "shares_at_the_fermi_level_percent": {"Y 4d": 32, "Si 3p": 29, "Ni 3d": 26, "Zn 3d": 1, "the rest": 11}, "states_at_the_fermi_level_per_eV_per_atom_of_its_element": {"Y 4d": 0.35, "Ni 3d": 0.29, "Zn 3d": 0.011, "Si 3p": 0.16}}, "structure": {"cell": {"a": 3.945, "c": 10.059}, "sites": [["Y", "2a", 0, 0, 0], ["Ni", "2c", 0, 0.5, 0.25], ["Zn", "2d", 0, 0.5, 0.75], ["Si", "4e", 0, 0, 0.3827]], "relaxed_in": "r²SCAN", "starting_structure": "a calculated one from the Alexandria database"}, "ground_state": {"method": "r²SCAN", "program": "our DFT code", "energy_above_hull_meV_per_atom": 26, "magnetic_order": "none"}, "notes_on_the_results": {"notes": ["Within 1.5 eV of the Fermi level the density of states, per eV and atom and averaged over about 0.1 eV, is highest (1.06) at the lower end of that range. Within 1.5 eV of the Fermi level it is lowest (0.16) at +0.90 eV."]}, "run_times": {"this_property": ["Our DFT code, r²SCAN single point with density of states (5 atoms, 10×10×10 k-mesh, 18×18×18 k-mesh for the density of states): 44 s on 4 vCPUs (AMD EPYC)."]}}